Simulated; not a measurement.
{"formula": "Zr2Ru5ZnB2", "space_group": "P4/mbm", "property": "plasma frequency and Fermi velocity", "method": {"name": "r²SCAN", "program": "The DFT code and BoltzTraP2 26.3.1", "known_error": "In our tests on 28 metals, its plasma frequencies missed the measured ones by 13% in the median and were mostly too high, most of all in the magnets Fe and FeSn, at 1.7 and 2.6 times the measured."}, "notes": ["BoltzTraP2 interpolated the bands from 1344 irreducible k-points. The sums over the Fermi surface are at 300 K, without spin–orbit coupling. The plasma frequency is Drude's, unscreened. All electrons are taken to have one mean free path λ, which isn't calculated. Correlations that make electrons heavier are left out."], "structure": {"cell": {"a": 9.291, "c": 3.082}, "sites": [["Zr", "4g", 0.1752, 0.6752, 0], ["Ru", "2c", 0, 0.5, 0.5], ["Ru", "8j", 0.0718, 0.2153, 0.5], ["Zn", "2a", 0, 0, 0], ["B", "4g", 0.3747, 0.8747, 0]], "relaxed_in": "r²SCAN", "starting_structure": "a calculated one from the Alexandria database"}, "values": {"plasma_frequency_eV": 3.47, "rms_fermi_velocity_1e5_m_per_s": 2.9, "resistivity_times_mean_free_path_1e-16_ohm_m2": 13.1, "lowest_plasma_frequency_eV": 2.89, "highest_plasma_frequency_eV": 4.4, "resistivity_times_mean_free_path_along_best_axis_1e-16_ohm_m2": 8.9, "resistivity_times_mean_free_path_along_worst_axis_1e-16_ohm_m2": 17.2}, "ground_state": {"method": "r²SCAN", "program": "dft", "energy_above_hull_meV_per_atom": 0, "magnetic_order": "none"}, "notes_on_the_results": {"notes": ["The plasma frequency is 2.89 eV in the ab plane and 4.40 along c, with a root mean square of 3.47. On their own k-mesh, these sums have 0.73 states per eV and atom at the Fermi level.", "The resistivity times λ is 17.2 × 10⁻¹⁶ Ω m² in the ab plane and 8.90 along c, with a harmonic mean of 13.1."]}, "run_times": {"this_property": ["r²SCAN single point with band energies, 10 runs (20 atoms, 162 k-points): from 15 s (bands at 45 k-points) to 50 s (bands at 320 k-points) on 16 vCPUs (AMD EPYC), summing to 5.9 min.", "BoltzTraP2, band interpolation and Boltzmann transport, 5 runs (20 atoms): from 4 s (13 bands, 45 irreducible k-points) to 20 s (13 bands, 1,344 irreducible k-points) on 4 vCPUs (AMD EPYC), summing to 38 s.", "Together these used 97 vCPU-minutes."]}}